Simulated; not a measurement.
{"formula": "Mo2CrB2", "space_group": "P4/mbm", "property": "plasma frequency and Fermi velocity", "method": {"name": "r²SCAN", "program": "The DFT code and BoltzTraP2 26.3.1", "known_error": "In our tests on 28 metals, its plasma frequencies missed the measured ones by 13% in the median and were mostly too high, most of all in the magnets Fe and FeSn, at 1.7 and 2.6 times the measured."}, "notes": ["BoltzTraP2 interpolated the bands from 460 irreducible k-points. The sums over the Fermi surface are at 300 K, without spin–orbit coupling, averaged over magnetic domains. The plasma frequency is Drude's, unscreened. All electrons are taken to have one mean free path λ, which isn't calculated. Correlations that make electrons heavier are left out.", "These are the figures of the magnetic order that is given, and can change much with that order.", "The remaining notes are on the crystal's structure and ground state.", "r²SCAN can give a metal moments that are too large, or that the real one lacks, and can choose the wrong order."], "values": {"plasma_frequency_eV": 2.84, "rms_fermi_velocity_1e5_m_per_s": 2.72, "resistivity_times_mean_free_path_1e-16_ohm_m2": 18.8, "lowest_plasma_frequency_eV": 2.73, "highest_plasma_frequency_eV": 2.9, "resistivity_times_mean_free_path_along_best_axis_1e-16_ohm_m2": 17.5, "resistivity_times_mean_free_path_along_worst_axis_1e-16_ohm_m2": 19.6}, "structure": {"cell": {"a": 5.829, "c": 3.107}, "sites": [["Mo", "4g", 0.1775, 0.6775, 0], ["Cr", "2b", 0, 0, 0.5], ["B", "4h", 0.3866, 0.8866, 0.5]], "relaxed_in": "r²SCAN", "starting_structure": "a calculated one from the Materials Project"}, "ground_state": {"method": "r²SCAN", "program": "dft", "energy_above_hull_meV_per_atom": 0, "magnetic_order": "antiferromagnetic"}, "notes_on_the_results": {"notes": ["The plasma frequency is 2.90 eV in the ab plane and 2.73 along c, with a root mean square of 2.84. On their own k-mesh, these sums have 0.44 states per eV and atom at the Fermi level.", "The resistivity times λ is 19.6 × 10⁻¹⁶ Ω m² in the ab plane and 17.5 along c, with a harmonic mean of 18.8."]}, "run_times": {"this_property": ["r²SCAN single point with band energies, 5 runs (20 atoms, 396 k-points, spin-polarised): from 41 s (bands at 78 k-points) to 2.2 min (bands at 460 k-points) on 16 vCPUs (AMD EPYC), summing to 7.2 min.", "BoltzTraP2, band interpolation and Boltzmann transport, 3 runs (20 atoms, 20 bands): from 5 s (78 irreducible k-points) to 7 s (460 irreducible k-points) on 4 vCPUs (AMD EPYC), summing to 17 s.", "Together these used 1.9 vCPU-hours."]}}